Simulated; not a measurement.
{"formula": "Ag3NbTe2Se2", "space_group": "Cmm2", "property": "phonon spectrum", "method": {"name": "harmonic phonons by finite displacements in r²SCAN+rVV10", "program": "The DFT code for the forces and phonopy 4.13 for the interpolation, with our own scripts for the force constants and sums", "known_error": "In our tests of r²SCAN on insulators without moments, the highest optical frequency at Γ, without any longitudinal shift, was typically 1.3% from the measured one (91 crystals) and the entropy at 298 K 1.2% (62), with nine in ten within about 6 and 4%, but one soft polar mode was 30% too low."}, "notes": ["The force constants are from frozen waves at 6 distinct wavevectors, on a superlattice that is at least 12 Å across.", "The LO–TO splitting is from Born charges and ε∞ found by perturbation theory with r²SCAN.", "The optical frequencies at Γ are without the shift of the longitudinal modes.", "The sums over the modes are given whether or not the crystal survives to each temperature, and leave out anharmonicity and thermal expansion.", "An instability between the calculated wavevectors could be missed, as could a weak one to a uniform strain.", "The Debye temperature is that of a Debye spectrum with the same mean frequency, and can lie far from the usual one, which rests on the sound waves.", "The dispersion's lines are in the reciprocal axes of the conventional cell, and run from Γ up to the wave that doubles the primitive cell. A point with * is interpolated, which is least sure for the lowest branches, and can make a real mode imaginary. At ζ = 0 the longitudinal modes have their shift for that direction.", "Wavevectors q are in the reciprocal axes of the conventional cell.", "The values leave out spin–orbit coupling.", "The remaining notes are on the crystal's structure and ground state.", "r²SCAN+rVV10 puts Cu's and Ag's filled d levels too high, so such a compound's gap is typically 0.6 to 1.1 eV too narrow, and can close."], "values": {"has_imaginary_modes": false, "highest_frequency_cm-1": 291, "optical_frequencies_at_gamma_cm-1": [34, 36, 37, 89, 95, 100, 109, 114, 118, 141, 143, 151, 152, 167, 168, 174, 175, 186, 235, 270, 284], "highest_longitudinal_frequency_at_gamma_cm-1": 288, "frequencies_at_zone_boundary_cm-1": {"q = (0, 0, 1/2)": [17, 18, 35, 39, 41, 53, 88, 89, 100, 109, 117, 117, 140, 145, 150, 152, 167, 168, 169, 175, 194, 235, 272, 284], "q = (1, 0, 0)": [17, 33, 35, 40, 52, 58, 73, 94, 100, 113, 115, 117, 143, 147, 147, 149, 166, 166, 173, 180, 190, 238, 273, 287], "q = (1/2, 1/2, 0)": [17, 22, 37, 37, 41, 54, 88, 94, 95, 110, 113, 118, 140, 144, 148, 153, 164, 168, 173, 179, 189, 236, 270, 285], "q = (1/2, 1/2, 1/2)": [17, 35, 38, 38, 55, 56, 73, 95, 98, 112, 116, 118, 143, 145, 147, 153, 164, 166, 174, 176, 194, 238, 273, 287], "q = (1, 0, 1/2)": [20, 20, 21, 53, 58, 61, 72, 73, 113, 116, 118, 119, 144, 148, 148, 151, 165, 167, 173, 176, 194, 241, 276, 291]}, "dispersion_cm-1": {"(ζ, 0, 0)": {"ζ = 0": [0, 0, 0, 35, 36, 37, 90, 95, 100, 109, 114, 118, 141, 143, 151, 152, 167, 168, 174, 175, 186, 238, 270, 284], "ζ = 1/4*": [9, 15, 24, 36, 37, 37, 91, 95, 98, 109, 114, 119, 141, 143, 150, 152, 165, 170, 171, 178, 186, 237, 270, 284], "ζ = 1/2*": [19, 26, 37, 38, 39, 43, 91, 92, 96, 110, 114, 119, 142, 143, 149, 152, 165, 168, 172, 179, 188, 237, 271, 285], "ζ = 3/4*": [22, 28, 38, 39, 50, 50, 80, 93, 99, 112, 115, 118, 143, 145, 147, 151, 165, 166, 173, 179, 189, 238, 272, 286], "ζ = 1": [17, 33, 35, 40, 52, 58, 73, 94, 100, 113, 115, 117, 143, 147, 147, 149, 166, 166, 173, 180, 190, 238, 273, 287]}, "(0, ζ, 0)": {"ζ = 0": [0, 0, 0, 34, 36, 37, 89, 95, 101, 109, 114, 118, 141, 143, 151, 152, 167, 168, 174, 175, 186, 235, 270, 288], "ζ = 1/4*": [12, 16, 24, 35, 37, 39, 88, 95, 101, 110, 114, 117, 141, 142, 151, 152, 167, 167, 174, 177, 187, 235, 270, 287], "ζ = 1/2*": [22, 26, 34, 39, 40, 44, 84, 94, 101, 112, 115, 116, 141, 142, 150, 152, 166, 167, 174, 179, 189, 237, 271, 286], "ζ = 3/4*": [22, 29, 35, 41, 47, 55, 77, 94, 100, 113, 115, 117, 142, 145, 148, 151, 166, 166, 174, 179, 190, 238, 273, 286], "ζ = 1": [17, 33, 35, 40, 52, 58, 73, 94, 100, 113, 115, 117, 143, 147, 147, 149, 166, 166, 173, 180, 190, 238, 273, 287]}, "(0, 0, ζ)": {"ζ = 0": [0, 0, 0, 34, 36, 37, 89, 96, 100, 109, 115, 118, 141, 143, 151, 152, 167, 168, 174, 175, 186, 235, 274, 284], "ζ = 1/8*": [6, 7, 19, 35, 37, 37, 89, 95, 100, 109, 115, 118, 140, 143, 150, 152, 167, 168, 174, 174, 188, 235, 274, 284], "ζ = 1/4*": [12, 13, 35, 35, 38, 39, 89, 93, 100, 109, 116, 118, 140, 144, 150, 152, 167, 169, 171, 174, 190, 235, 273, 284], "ζ = 3/8*": [15, 17, 35, 39, 41, 48, 89, 90, 100, 109, 117, 117, 140, 144, 150, 152, 167, 168, 169, 175, 193, 235, 273, 284], "ζ = 1/2": [17, 18, 35, 39, 41, 53, 88, 89, 100, 109, 117, 117, 140, 145, 150, 152, 167, 168, 169, 175, 194, 235, 272, 284]}}, "density_of_states": {"bin_width_cm-1": 20, "percent_of_modes": [2, 14, 9, 2, 8, 15, 0, 17, 17, 4, 0, 4, 0, 4, 4]}, "mean_frequency_cm-1": 129, "mean_frequency_by_element_cm-1": {"Ag": 95, "Nb": 203, "Te": 115, "Se": 156}, "debye_temperature_of_the_mean_frequency_K": 247, "widest_gap_cm-1": 41, "branch_groups": [{"branches": 6, "range_cm-1": [0, 61], "kinetic_energy_percent": {"Ag": 53, "Te": 27, "Se": 15}}, {"branches": 6, "range_cm-1": [72, 119], "kinetic_energy_percent": {"Ag": 55, "Te": 20, "Se": 14, "Nb": 11}}, {"branches": 4, "range_cm-1": [140, 153], "kinetic_energy_percent": {"Te": 59, "Ag": 36}}, {"branches": 4, "range_cm-1": [164, 180], "kinetic_energy_percent": {"Se": 71, "Ag": 23}}, {"branches": 1, "range_cm-1": [186, 194], "kinetic_energy_percent": {"Se": 43, "Te": 36, "Ag": 11, "Nb": 11}}, {"branches": 1, "range_cm-1": [235, 241], "kinetic_energy_percent": {"Nb": 72, "Te": 22}}, {"branches": 1, "range_cm-1": [270, 276], "kinetic_energy_percent": {"Nb": 56, "Se": 40}}, {"branches": 1, "range_cm-1": [284, 291], "kinetic_energy_percent": {"Nb": 60, "Se": 39}}], "zero_point_energy_meV_per_atom": 24.0, "vibrational_free_energy_meV_per_atom": {"50 K": 22, "100 K": 15, "200 K": -13, "298 K": -52, "600 K": -215, "1000 K": -491}, "vibrational_entropy_J_per_K_mol_atoms": {"50 K": 8.6, "100 K": 18.8, "200 K": 33.3, "298 K": 42.7, "600 K": 59.7, "1000 K": 72.4}, "isochoric_heat_capacity_J_per_K_mol_atoms": {"50 K": 10.9, "100 K": 18.4, "200 K": 22.8, "298 K": 23.9, "600 K": 24.7, "1000 K": 24.8}, "isochoric_specific_heat_at_298_K_J_per_g_K": 0.231, "mean_on_site_force_constant_N_per_m": {"Ag": 75, "Nb": 265, "Te": 124, "Se": 136}, "rms_displacement_along_one_axis_at_298_K_Å": {"Ag": 0.169, "Nb": 0.109, "Te": 0.143, "Se": 0.14}, "rms_displacement_along_one_axis_at_0_K_Å": {"Ag": 0.05, "Nb": 0.037, "Te": 0.043, "Se": 0.046}, "rms_displacement_by_axis_at_298_K_Å": {"Ag": {"a": 0.166, "b": 0.169, "c": 0.171}, "Nb": {"a": 0.107, "b": 0.108, "c": 0.111}, "Te": {"a": 0.127, "b": 0.152, "c": 0.148}, "Se": {"a": 0.151, "b": 0.129, "c": 0.14}}}, "structure": {"cell": {"a": 8.57, "b": 9.068, "c": 6.213}, "sites": [["Ag", "2a", 0, 0, 0], ["Ag", "4c", 0.25, 0.25, 0.4936], ["Nb", "2a", 0, 0, 0.499], ["Te", "4d", 0.2607, 0, 0.2481], ["Se", "4e", 0, 0.2218, 0.7291]], "relaxed_in": "r²SCAN+rVV10", "starting_structure": "a calculated one, made by putting other elements into a structure from the Materials Project or the Crystallography Open Database and relaxing it with the learned potential PET-OMat"}, "ground_state": {"method": "r²SCAN+rVV10", "program": "dft", "energy_above_hull_meV_per_atom": 75, "magnetic_order": "none"}, "notes_on_the_results": {"notes": ["The zone's boundary is listed only where a wave doubles the cell. The softest mode there has 45% of its kinetic energy on Ag, 25% on Se and 20% on Te, and moves the atoms mostly along a. Ag moves furthest."]}, "run_times": {"this_property": ["r²SCAN+rVV10 single point (8 atoms, 128 k-points): 26 s on 4 vCPUs (AMD EPYC).", "r²SCAN+rVV10 single point, 63 runs: from 10 s (8 atoms, 128 k-points) to 33 s (16 atoms, 64 k-points) on 16 vCPUs (AMD EPYC), summing to 23 min.", "r²SCAN DFPT permittivity and Born charges with their ground state (8 atoms, 72 k-points, further k-points of its own for the field's response): 80 s on 4 vCPUs (Intel Xeon Platinum 8488C).", "phonopy, phonon spectrum and thermal properties from given force constants (8 atoms): 2 s on 4 vCPUs (AMD EPYC).", "phonopy, phonon density of states from given force constants (8 atoms): 2 s on 4 vCPUs (AMD EPYC).", "phonopy, phonon dispersion from given force constants (8 atoms): 2 s on 4 vCPUs (AMD EPYC).", "Together these used 6.4 vCPU-hours."]}}